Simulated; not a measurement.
{"formula": "Sr3CrTi2O9", "space_group": "C2/m", "property": "orbital make-up of the electronic states", "method": {"name": "r²SCAN+U (U = 1 eV on Cr and 1.4 eV on Ti), with Löwdin's projections of the states", "program": "our DFT code", "known_error": "In our tests on eleven compounds of Cr to Ni, VASP's U, which acts on other orbitals than our DFT code's, gave the d states 1 to 9 points more of the valence edge, in one made the lowest empty state another band's, and moved the d states' centre up by up to 0.4 eV and the anion's p down by up to 0.6 in the five where those were compared, while another choice of orbitals often changes a share by 10 to 60% of itself."}, "notes": ["Our DFT code projects the states on free atoms' orbitals, made orthogonal by Löwdin's method, and our own script averages over energy, so counts and shares are approximate.", "A shell's centre is the mean energy of the middle 80% of its filled states, over all its element's atoms, and its marks are the means around their 10% and 90% points. Its count includes its share of the bonds, so a formally empty shell has one too.", "What a shell has below the lowest energy that is counted, as in the 2s bands of N, O and F, is left out, so its count can be short.", "Energies are from the valence-band top, and states are counted down to −12 eV. A shell may have gaps between its marks, so its centre is a mean and needn't be a level. Weight in a distant band can pull a mark far out, and the centre too.", "The U lowers the filled states of the shell that it acts on and raises the empty ones, so these figures depend on its size.", "The shares of the highest filled and the lowest empty state are means over any states that are degenerate with them. Those within 0.3 eV can differ, since a flatter band nearby can outweigh that state.", "The rest of the states lies in shells that aren't named, such as most elements' outer s, or in no orbital, as between the atoms. Most metals' empty p shells aren't projected on, so their neighbours' counts and shares take in part of that weight.", "The empty d shell of Sr is projected on for the shares, and not for the counts.", "The d shell of Sr is wide enough to take in part of the neighbours' states, so its weight in the filled states can be too high.", "The remaining notes are on the crystal's structure and ground state.", "r²SCAN+U can choose the wrong magnetic order, or give one to a crystal that really has none.", "With a U, an order of the d orbitals can distort a crystal far more than it really does."], "caution": "The crystal's structure or ground state is in some doubt; see the notes after the results.", "values": {"filled_shells": {"Cr 3d": {"electrons_per_atom": 3.9, "centre_eV": -3.19, "lower_mark_eV": -4.9, "upper_mark_eV": -0.1}, "Ti 3d": {"electrons_per_atom": 2.0, "centre_eV": -3.61, "lower_mark_eV": -4.8, "upper_mark_eV": -1.8}, "O 2p": {"electrons_per_atom": 5.1, "centre_eV": -2.59, "lower_mark_eV": -4.6, "upper_mark_eV": -0.8}}, "shares_within_0.3_eV_of_the_valence_band_top_percent": {"O 2p": 55, "Cr 3d": 38, "Sr 4d": 3, "Ti 3d": 2, "the rest": 3}, "shares_within_0.3_eV_of_the_conduction_band_bottom_percent": {"Cr 3d": 64, "O 2p": 20, "Ti 3d": 10, "Sr 4d": 2, "the rest": 3}, "shares_of_the_highest_filled_state_percent": {"O 2p": 54, "Cr 3d": 41, "Sr 4d": 2, "Ti 3d": 1, "the rest": 2}, "shares_of_the_lowest_empty_state_percent": {"Cr 3d": 66, "Ti 3d": 16, "O 2p": 12, "Sr 4d": 3, "the rest": 2}}, "structure": {"cell": {"a": 9.539, "b": 5.468, "c": 6.722, "beta": 90.55}, "sites": [["Sr", "2a", 0, 0, 0], ["Sr", "4i", 0.3333, 0, 0.665], ["Cr", "2c", 0, 0, 0.5], ["Ti", "4i", 0.3323, 0, 0.1692], ["O", "2b", 0, 0.5, 0], ["O", "4e", 0.25, 0.25, 0], ["O", "4i", 0.1693, 0, 0.3355], ["O", "8j", 0.0796, 0.2449, 0.6638]], "relaxed_in": "r²SCAN+U (U = 1 eV on Cr and 1.4 eV on Ti)", "starting_structure": "a calculated one from the Alexandria database"}, "ground_state": {"method": "r²SCAN+U", "program": "our DFT code", "energy_above_hull_meV_per_atom": 10, "magnetic_order": "antiferromagnetic"}, "notes_on_the_results": {"notes": ["The remaining notes are on the crystal's structure and ground state.", "The crystal's relaxation began in space group P-3m1 with 15 atoms in the primitive cell, and didn't keep that symmetry.", "The electrons with a U may settle in several states, and this is the lowest that a search found in this cell.", "In our tests on oxides of tetravalent or pentavalent Cr, so narrow a gap in r²SCAN with a U was typically a quarter of HSE06's. So it may be several times too narrow, though the only one that we could set against measurement was too wide."]}, "run_times": {"this_property": ["Our DFT code, r²SCAN+U single point with density of states, 2 runs (30 atoms, 96 k-points, 588-point k-mesh for the density of states, spin-polarised): 4.4 min each on 16 vCPUs (AMD EPYC).", "Of these, the runs added for the analysis of the shells (methods run: r²SCAN+U) used 71 vCPU-minutes.", "Of these, the runs added for the analysis of the band edges (methods run: r²SCAN+U) used 70 vCPU-minutes.", "A calculation may also rest on runs that weren't added for it."]}}